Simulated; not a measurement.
{"formula": "Cs4MgCdPb2", "space_group": "C2/m", "property": "effective masses", "method": {"name": "r²SCAN without spin–orbit coupling or phonons, as the bare bands' conductivity masses, averaged over each edge's carriers at 300 K", "program": "The DFT code and BoltzTraP2 26.3.1", "known_error": "Without spin–orbit coupling, masses in compounds of Tl, Pb, Bi, Po or At can be far off, and in our tests on two lead chalcogenides were about four times the measured ones or more."}, "notes": ["A carrier's mass is the harmonic mean over directions.", "The distance to the next band is the least at one k-point, among the states within 0.1 eV of the edge.", "Spin–orbit coupling on its heavy atoms can change the masses markedly.", "Coordinates of k are in the reciprocal axes of the conventional cell.", "The remaining notes are on the crystal's structure and ground state.", "Without spin–orbit coupling, the gap in r²SCAN of a compound of Pb, Bi or Po can be far wider than the real one, as it is in PbTe and Bi₂Te₃.", "With spin–orbit coupling a gap in r²SCAN is usually too narrow, so it needn't be nearer the real one than the gap without."], "caution": "Some of these results are doubtful; see the notes after them.", "structure": {"cell": {"a": 9.059, "b": 12.222, "c": 6.99, "beta": 90.12}, "sites": [["Cs", "8j", 0.1427, 0.3317, 0.2533], ["Mg", "2a", 0, 0, 0], ["Cd", "2c", 0, 0, 0.5], ["Pb", "4i", 0.2471, 0, 0.2482]], "relaxed_in": "r²SCAN", "starting_structure": "a calculated one from the Open Quantum Materials Database"}, "values": {"electron_mass_mₑ": 0.5, "electron_masses_by_direction_mₑ": {"at 3° from the normal to the ab plane": 0.44, "along b": 0.47, "at 3° from a": 0.61}, "electron_density_of_states_mass_mₑ": 0.56, "effective_density_of_conduction_states_at_300_K_per_cm3": 1e+19, "conduction_bottom_at": "Γ", "distance_to_the_next_conduction_band_eV": 0.03, "hole_mass_mₑ": 1.8, "hole_masses_by_direction_mₑ": {"along b": 1.3, "at 19° from [10−1]": 2.0, "at 4° from [101]": 2.9}, "hole_density_of_states_mass_mₑ": 2.5, "effective_density_of_valence_states_at_300_K_per_cm3": 9.9e+19, "valence_top_at": "Γ", "distance_to_the_next_valence_band_eV": 0.12}, "ground_state": {"method": "r²SCAN", "program": "dft", "energy_above_hull_meV_per_atom": 0, "magnetic_order": "none"}, "notes_on_the_results": {"notes": ["With spin–orbit coupling the valence top is at a point near k = (0.42, 0, −0.37), so the holes' masses may differ from these."]}, "run_times": {"this_property": ["r²SCAN single point with band energies (8 atoms, 64 k-points, bands at 44 k-points): 39 s on 4 vCPUs (Intel Xeon).", "r²SCAN single point with band energies, 5 runs (8 atoms, 64 k-points): from 13 s (bands at 267 k-points) to 29 s (bands at 98 k-points) on 16 vCPUs (Intel Xeon), summing to 93 s.", "BoltzTraP2, band interpolation and Boltzmann transport (8 atoms, 6 bands, 664 irreducible k-points): 21 s on 4 vCPUs (AMD EPYC).", "Together these used 29 vCPU-minutes."]}}